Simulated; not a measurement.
{"formula": "Ni4PtIn", "space_group": "F-43m", "property": "plasma frequency and Fermi velocity", "method": {"name": "r²SCAN", "program": "The DFT code and BoltzTraP2 26.3.1", "known_error": "In our tests on 28 metals, its plasma frequencies missed the measured ones by 13% in the median and were mostly too high, most of all in the magnets Fe and FeSn, at 1.7 and 2.6 times the measured."}, "notes": ["BoltzTraP2 interpolated the bands from 104 irreducible k-points. The sums over the Fermi surface are at 300 K, without spin–orbit coupling. The plasma frequency is Drude's, unscreened. All electrons are taken to have one mean free path λ, which isn't calculated. Correlations that make electrons heavier are left out.", "These are the figures of the magnetic order that is given, and can change much with that order."], "caution": "The crystal's structure or ground state is in some doubt; see the notes after the results.", "structure": {"cell": {"a": 6.725}, "sites": [["Ni", "16e", 0.6258, 0.6258, 0.6258], ["Pt", "4a", 0, 0, 0], ["In", "4c", 0.25, 0.25, 0.25]], "relaxed_in": "r²SCAN", "starting_structure": "a calculated one from the Alexandria database"}, "values": {"plasma_frequency_eV": 4.75, "rms_fermi_velocity_1e5_m_per_s": 3.74, "resistivity_times_mean_free_path_1e-16_ohm_m2": 9.09, "spin_polarisation_of_current_percent": 19}, "ground_state": {"method": "r²SCAN", "program": "dft", "energy_above_hull_meV_per_atom": 135, "magnetic_order": "ferromagnetic"}, "notes_on_the_results": {"notes": ["The mean plasma frequency is 3.66 eV for the majority spin and 3.02 eV for the minority spin, which add in squares. In these sums the two spins have 0.20 and 0.58 states per eV and atom, with root-mean-square velocities of 5.63 and 2.77 × 10⁵ m/s. With one relaxation time, the current's spin polarisation is 19%, in favour of the majority spin.", "The remaining notes are on the crystal's structure and ground state.", "DFT often gives a metal weak moments that the real one lacks, so this one's may not be real."]}, "run_times": {"this_property": ["r²SCAN single point with band energies, 2 runs (6 atoms, 12×12×12 k-mesh, spin-polarised): 51 s (bands at 45 k-points) and 63 s (bands at 104 k-points) on 4 vCPUs (Intel Xeon).", "r²SCAN single point with band energies (6 atoms, 12×12×12 k-mesh, bands at 320 k-points, spin-polarised): 26 s on 16 vCPUs (Intel Xeon).", "BoltzTraP2, band interpolation and Boltzmann transport, 2 runs (6 atoms): 24 s (14 bands, 45 irreducible k-points) and 25 s (15 bands, 104 irreducible k-points) on 4 vCPUs (Intel Xeon).", "Together these used 18 vCPU-minutes."]}}